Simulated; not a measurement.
{"formula": "Pt5AgP", "space_group": "P4/mmm", "property": "phonon spectrum", "method": {"name": "harmonic phonons by finite displacements in r²SCAN", "program": "Our DFT code for the forces and phonopy 4.13 for the interpolation, with our own scripts for the force constants and sums", "known_error": "In our tests of r²SCAN, 11 of 136 crystals with a measured structure had an imaginary mode, and in 7 crystals whose lowest mode was at 20i to 73i cm⁻¹, VASP's lay within 9 cm⁻¹ of it."}, "notes": ["The force constants are from frozen waves at 7 distinct wavevectors, on a superlattice that is at least 11 Å across. The softest waves were calculated again with more k-points.", "The electrons are smeared by 0.15 eV, which weakens any anomaly that comes from the Fermi surface.", "The zone's boundary is listed only where a wave doubles the cell.", "In a metal an imaginary mode can depend on the functional: in our test on a compound without moments, one of about 70i cm⁻¹ in r²SCAN was a real 75 in PBEsol.", "The k-points can move a metal's low modes far: in our tests a denser mesh raised one by half in one metal, and made a large imaginary one real in another.", "The dispersion's lines are in the reciprocal axes of the conventional cell, and run from Γ up to the wave that doubles the primitive cell. A point with * is interpolated, which is least sure for the lowest branches, and can make a real mode imaginary.", "A negative frequency is an imaginary one.", "The values leave out spin–orbit coupling."], "caution": "Some of these results are doubtful; see the notes after them.", "values": {"has_imaginary_modes": true, "most_imaginary_frequency_cm-1": -18, "most_imaginary_at": "A", "highest_frequency_cm-1": 325, "optical_frequencies_at_gamma_cm-1": [49, 49, 74, 74, 78, 106, 127, 130, 130, 135, 156, 156, 165, 179, 179, 266, 266, 325], "frequencies_at_zone_boundary_cm-1": {"A": [-18, 54, 54, 60, 66, 67, 81, 81, 104, 107, 113, 113, 133, 145, 176, 183, 189, 189, 294, 316, 316], "M": [20, 53, 53, 59, 62, 65, 88, 88, 100, 100, 103, 109, 130, 146, 174, 178, 191, 191, 296, 323, 323], "Z": [28, 28, 37, 37, 79, 79, 85, 90, 91, 114, 124, 143, 143, 152, 152, 171, 183, 183, 259, 259, 319], "X": [48, 69, 83, 88, 89, 99, 104, 107, 107, 108, 110, 112, 125, 130, 131, 155, 161, 168, 251, 301, 318], "R": [65, 76, 80, 85, 99, 102, 102, 103, 104, 109, 111, 120, 124, 131, 140, 155, 161, 164, 248, 296, 314]}, "dispersion_cm-1": {"(ζ, 0, 0)": {"ζ = 0": [0, 0, 0, 49, 49, 74, 74, 78, 106, 127, 130, 130, 135, 156, 156, 165, 179, 179, 266, 266, 325], "ζ = 1/8*": [16, 25, 41, 54, 54, 76, 79, 79, 105, 124, 126, 129, 141, 153, 153, 165, 177, 178, 264, 272, 321], "ζ = 1/4*": [30, 49, 67, 68, 73, 79, 81, 91, 105, 117, 123, 123, 142, 145, 145, 163, 170, 175, 258, 290, 313], "ζ = 3/8*": [42, 72, 73, 82, 82, 87, 97, 104, 106, 110, 112, 124, 127, 133, 140, 160, 161, 171, 253, 304, 310], "ζ = 1/2": [48, 69, 83, 88, 89, 99, 104, 107, 107, 108, 110, 112, 125, 130, 131, 155, 161, 168, 251, 301, 318]}, "(ζ, ζ, 0)": {"ζ = 0": [0, 0, 0, 49, 49, 74, 74, 78, 106, 127, 130, 130, 135, 156, 156, 165, 179, 179, 266, 266, 325], "ζ = 1/8*": [17, 24, 47, 65, 68, 73, 80, 86, 105, 122, 124, 128, 144, 146, 154, 165, 171, 181, 267, 273, 318], "ζ = 1/4*": [32, 45, 49, 70, 84, 95, 96, 104, 111, 112, 113, 114, 116, 148, 160, 165, 166, 185, 282, 293, 304], "ζ = 3/8*": [39, 46, 65, 74, 76, 77, 80, 87, 100, 103, 103, 110, 138, 141, 170, 172, 182, 189, 296, 309, 314], "ζ = 1/2": [20, 53, 53, 59, 62, 65, 88, 88, 100, 100, 103, 109, 130, 146, 174, 178, 191, 191, 296, 323, 323]}, "(0, 0, ζ)": {"ζ = 0": [0, 0, 0, 49, 49, 74, 74, 78, 106, 127, 130, 130, 135, 156, 156, 165, 179, 179, 266, 266, 325], "ζ = 1/8*": [9, 9, 25, 47, 47, 75, 75, 80, 106, 127, 132, 132, 132, 156, 156, 166, 180, 180, 265, 265, 324], "ζ = 1/4*": [18, 18, 44, 44, 48, 77, 77, 84, 105, 124, 126, 136, 136, 155, 155, 169, 181, 181, 263, 263, 322], "ζ = 3/8*": [24, 24, 40, 40, 70, 78, 78, 88, 101, 117, 124, 140, 140, 153, 153, 171, 182, 182, 260, 260, 320], "ζ = 1/2": [28, 28, 37, 37, 79, 79, 85, 90, 91, 114, 124, 143, 143, 152, 152, 171, 183, 183, 259, 259, 319]}}, "density_of_states": {"bin_width_cm-1": 20, "percent_of_modes": [0, 3, 7, 13, 15, 16, 9, 7, 12, 3, 0, 0, 1, 3, 4, 6, 0], "percent_imaginary": "<0.1"}, "mean_frequency_cm-1": null, "zero_point_energy_meV_per_atom": null, "vibrational_entropy_J_per_K_mol_atoms": null, "isochoric_heat_capacity_J_per_K_mol_atoms": null}, "structure": {"cell": {"a": 3.92, "c": 7.068}, "sites": [["Pt", "1a", 0, 0, 0], ["Pt", "4i", 0, 0.5, 0.2978], ["Ag", "1c", 0.5, 0.5, 0], ["P", "1b", 0, 0, 0.5]], "relaxed_in": "r²SCAN", "starting_structure": "a calculated one from the Materials Project"}, "ground_state": {"method": "r²SCAN", "program": "our DFT code", "energy_above_hull_meV_per_atom": 22, "magnetic_order": "none"}, "notes_on_the_results": {"notes": ["There are imaginary modes at 1 of the 7 wavevectors that were calculated. The lowest calculated mode is 18i cm⁻¹ at A. It has 100% of its kinetic energy on Pt, and moves the atoms mostly perpendicular to c. Pt moves furthest. So the crystal, as calculated, would probably distort at 0 K, unless zero-point motion prevents it. Heat can make such a structure stable, which harmonic phonons can't show.", "The sums over the modes don't count as values, since they need every mode to be real. With every imaginary mode taken as a real one of the same size, the sums over the zone give a mean frequency of 135 cm⁻¹, a zero-point energy of 25.2 meV per atom, and at 298 K an entropy of 39.8 and a heat capacity of 23.9 J/(K·mol of atoms). The lowest gap in the spectrum runs from 191 to 248 cm⁻¹."]}, "run_times": {"this_property": ["Our DFT code, r²SCAN single point, 2 runs (7 atoms): 13 s (1,024 k-points) and 31 s (2,352 k-points) on 4 vCPUs (AMD EPYC).", "Our DFT code, r²SCAN single point, 32 runs: from 17 s (7 atoms, 1,024 k-points) to 2.2 min (28 atoms, 256 k-points) on 16 vCPUs (AMD EPYC), summing to 31 min.", "phonopy, phonon spectrum and thermal properties from given force constants (7 atoms): 1 s on 4 vCPUs (AMD EPYC).", "phonopy, phonon density of states from given force constants (7 atoms): 1 s on 4 vCPUs (AMD EPYC).", "phonopy, phonon dispersion from given force constants (7 atoms): 2 s on 4 vCPUs (AMD EPYC).", "Together these used 8.3 vCPU-hours."]}}